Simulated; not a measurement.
{"formula": "Sr2TiO4", "space_group": "P2_1/c", "property": "electronic permittivity and Born charges", "method": {"name": "HSE06 perturbation theory, with the ions held, on the structure from r²SCAN", "program": "dft", "known_error": "In our tests of HSE06 on 19 crystals without moments, the electronic permittivity was typically 2% from the measured one, and at worst 35% too low."}, "notes": ["The indices and the reflectance, at normal incidence, hold well below the gap and above the vibrations, and the polarisability is by Clausius and Mossotti's relation. A single permittivity is a mean over directions, and the single index and the reflectance follow from the mean electronic permittivity. The principal indices are listed lowest first, and the birefringence is their spread.", "Tensors have x along a and y in the plane of a and b, and a Born tensor is that of the atom at its site's listed position, with a row for each direction of the field. An element's sites are numbered in the structure's order.", "The structure's stability wasn't tested in HSE06.", "The remaining notes are on the crystal's structure and ground state.", "In a wide-gap oxide of Ti, V, Nb, Ta, Mo or W, the gap in r²SCAN is typically 0 to 15% below the measured edge of absorption, by our tests."], "structure": {"cell": {"a": 5.956, "b": 7.296, "c": 11.12, "beta": 116.27}, "sites": [["Sr", "4e", 0.0107, 0.0014, 0.2974], ["Sr", "4e", 0.2877, 0.6541, 0.5668], ["Ti", "4e", 0.3548, 0.2176, 0.5832], ["O", "4e", 0.1425, 0.1651, 0.1366], ["O", "4e", 0.2648, 0.5175, 0.0547], ["O", "4e", 0.2839, 0.1667, 0.9249], ["O", "4e", 0.3147, 0.7443, 0.7991]], "relaxed_in": "r²SCAN", "starting_structure": "a guess, made by putting other elements into another crystal's structure, and relaxing or resizing it with learned potentials"}, "values": {"electronic_permittivity": 3.31, "refractive_index": 1.82, "principal_refractive_indices": [1.793, 1.822, 1.839], "birefringence": 0.046, "reflectance_below_the_gap": 0.084, "electronic_polarisability_Å3_per_formula_unit": 11.2, "electronic_permittivity_tensor": [[3.31, 0, 0.03], [0, 3.38, 0], [0.03, 0, 3.23]], "born_charges_e": [{"site": "Sr1", "mean": 2.59, "tensor": [[2.62, -0.14, -0.13], [0.1, 2.37, 0.01], [0.1, -0.2, 2.78]]}, {"site": "Sr2", "mean": 2.53, "tensor": [[2.43, 0.08, 0.16], [0.06, 2.89, 0.01], [-0.1, 0.09, 2.26]]}, {"site": "Ti", "mean": 3.37, "tensor": [[3.45, -0.06, 0.15], [-0.02, 3.59, 0.03], [0.18, -0.04, 3.05]]}, {"site": "O1", "mean": -2.13, "tensor": [[-2.76, -0.6, 0.39], [-0.62, -2.01, 0.27], [0.4, 0.21, -1.62]]}, {"site": "O2", "mean": -2.1, "tensor": [[-1.4, 0.32, 0.02], [0.44, -3.4, 0.37], [0.04, 0.24, -1.5]]}, {"site": "O3", "mean": -2.09, "tensor": [[-1.73, 0.17, 0.25], [0.14, -1.92, -0.72], [0.24, -0.62, -2.62]]}, {"site": "O4", "mean": -2.17, "tensor": [[-2.61, 0.16, -0.83], [0.08, -1.53, 0.23], [-0.86, 0.03, -2.36]]}]}, "measured": ["Measured on Sr2TiO4 (I4/mmm): electronic permittivity 4.5 (powder, infrared reflectivity fit)."], "ground_state": {"method": "r²SCAN", "program": "dft", "energy_above_hull_meV_per_atom": 34, "magnetic_order": "none"}, "notes_on_the_results": {"notes": ["The remaining notes are on the crystal's structure and ground state.", "The crystal lies 34 meV per atom above another structure of this formula, a measured one (COD 1517788) in space group I4/mmm."]}, "run_times": {"this_property": ["HSE06 single point (28 atoms, 6 k-points): 13 s on 16 vCPUs (AMD EPYC).", "HSE06 DFPT permittivity and Born charges with their ground state (28 atoms, 6 k-points): 6.1 min on 16 vCPUs (AMD EPYC).", "Together these used 1.7 vCPU-hours."]}}